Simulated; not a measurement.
{"step": "HCHO* → HCO* + H*", "face": "ScSi(010)", "about": "Part of a network of reactions for the thermal atomic layer deposition of ScSi on itself. The slab was cut from the crystal at rev-vdW-DF2's lattice (a = 3.975, b = 9.870, c = 3.658 Å), and is 7.6 Å thick, with its lowest 50% of atoms held and Sc and Si outermost. In rev-vdW-DF2 it had the lowest surface energy of 26 endings of 9 low-index faces that aren't polar, each in its smallest cell, at chemical potentials midway between those of the film's equilibria with its two neighbouring solids. In rev-vdW-DF2's tests of this slab with Cl, CO and an adatom, a finer k-mesh than the energies' moved an energy of adsorption by up to 0.01 eV (0.6%), a wider cell (where the site was the same) by 0.007 eV (0.3%), and more held layers by 0.02 eV (1.1%), where the percentages are of those energies' mean size. Its low work function can bring the program's warning of density in the vacuum, but 7.5 Å more vacuum moved the energies of HN(CH₃)₂, CH₃ and Br by at most 0.001 eV (0.1% of their binding).", "method": "Plane-wave PAW DFT in our DFT code. rev-vdW-DF2 made the structures and vibrations, from starts that learned potentials proposed, and r²SCAN+rVV10, optB88-vdW and RPBE are single points on those structures. optB88-vdW is close kin to rev-vdW-DF2, so their agreement shows little, and RPBE has no dispersion, so it binds large fragments too weakly. A star marks what is adsorbed. Each fragment is alone in its cell on a clean face, where a film that grows is crowded and rough. Energies are electronic, with no zero-point energy unless they say so. The slab is Sc32Si32, with its lowest 32 atoms held, in a cell of 1.16 nm² by 25 Å, with a dipole correction. Its k-mesh is 2×2 shifted for structures and 3×3 for energies, which are extrapolated from a Gaussian smearing of 0.2 eV. Each energy had a search for lower electronic states. rev-vdW-DF2's also tested for a magnet, and the other methods have spin only where it found one. Wavenumbers are with the slab held still, so by the reduced mass the stretch of a bond to one of its atoms is too low, by up to about half where that atom is much the lighter. Reactants and products are each at their lowest found, and apart, from runs that aren't among those timed here. Free molecules and solids were relaxed in rev-vdW-DF2 too, in cells and meshes of their own, and each method has one cutoff for them and the slab. Atoms count as bonded within 1.22 times the sum of their covalent radii plus 0.1 Å, and hollows of different stacking aren't told apart.", "search": "The learned potential PET-MAD began 18 scans and 40 guesses with the bonds half made, and refined the lowest, which it also tried at 24 other places. Another learned potential climbed from 32 copies of the lowest tops. DFT tried 4 of the lowest paths, and a lower one may exist. Moves between sites and conformers are taken to be faster than the step. One calculator jumped between all these structures, which is the likely cause of any warning on its trajectory's energy.", "known_errors": ["Against 15 barriers of small molecules on Ru, Rh, Ir and NiAl, derived from measurements (three are those of functionals that match molecular beams, one of them RPBE), the mean absolute error was 0.41 eV (46% of the mean size) in rev-vdW-DF2, 0.50 (55%) in r²SCAN+rVV10, 0.35 (39%) in optB88-vdW and 0.16 (18%) in RPBE. On average rev-vdW-DF2 put the 7 from the gas 0.56 eV (77%) too low, the 5 splittings on the surface 0.29 eV (31%) too low and the 3 recombinations 0.28 eV (22%) too high. In rev-vdW-DF2, 29 differences between them of over 0.2 eV (0.87 on average) were 58% off, and 86% had the right sign. So rev-vdW-DF2 missed our pass mark (0.2 eV and 25%, with differences under 50% off and 85% right in sign). RPBE met it. Trends between faces are barely tested. No measured case had a halogen, a precursor or a large ligand, or was on Mo or a silicide.", "A random 162 steps were searched again on PET-MAD alone, about three times as hard and from another seed. In rev-vdW-DF2 its top was over 0.1 eV lower (about 14% of a typical barrier) in 24, and that much higher in 11. Only 10 of the lower ones were converged saddles that lead to the products, and those were at most 0.5 eV lower.", "As a test of the program alone, VASP made r²SCAN+rVV10 single points on the same structures for 1099 steps of smaller fragments without spin. Its barriers differed from our DFT code's by a mean 0.004 eV (0.6% of their mean size), and by at most 0.03."], "outcome": "The top is a saddle that was converged on DFT's forces, with a negative curvature along its mode. DFT relaxations from its two sides gave the structures before and after it. Those could stop at 0.05 eV/Å, so either may be a shelf and no true minimum.", "top_above_the_reactants_eV": {"rev-vdW-DF2": 0.94, "r²SCAN+rVV10": 1.03, "optB88-vdW": 0.96, "RPBE": 1.06, "range": "0.12 eV, 12% of their mean size (0.09 eV without RPBE)"}, "top_above_the_free_molecule_eV": {"rev-vdW-DF2": -1.2, "r²SCAN+rVV10": -1.27, "optB88-vdW": -1.26, "RPBE": -0.56, "range": "0.71 eV, 66% of their mean size (0.07 eV without RPBE)", "signs": "agree"}, "reaction_energy_eV": {"rev-vdW-DF2": 0.08, "r²SCAN+rVV10": 0.09, "optB88-vdW": 0.07, "RPBE": 0.31, "range": "0.24 eV, 175% of their mean size (0.02 eV without RPBE)", "signs": "agree"}, "rates": {"about": "By transition-state theory, at kT/h over the highest in free energy of the top and the two sides, with no tunnelling, diffusion or count of equivalent paths. Where two fragments meet, a constant is per site, and is to be multiplied by both coverages. The adsorbate's atoms vibrate harmonically on a rigid slab, with imaginary modes and those under 50 cm⁻¹ raised to that, which understates the entropy of what is loosely bound.", "°C": [200, 300, 400], "forward": {"rev-vdW-DF2_zero_point_change_to_the_top_eV": -0.19, "rev-vdW-DF2_prefactor_over_the_top_at_300_°C_per_s": "9.4e+12", "log10_rate_constant_per_s": {"rev-vdW-DF2": [4.9, 6.4, 7.4], "r²SCAN+rVV10": [3.9, 5.6, 6.7], "optB88-vdW": [4.7, 6.2, 7.3], "RPBE": [3.7, 5.4, 6.6], "range": [1.2, 1.0, 0.8], "range_without_RPBE": [1.0, 0.8, 0.7]}}, "backward": {"rev-vdW-DF2_zero_point_change_to_the_top_eV": -0.06, "rev-vdW-DF2_prefactor_over_the_top_at_300_°C_per_s": "2.0e+13", "log10_rate_constant_per_s": {"rev-vdW-DF2": [4.7, 6.2, 7.3], "r²SCAN+rVV10": [3.8, 5.5, 6.7], "optB88-vdW": [4.4, 6.0, 7.2], "RPBE": [5.9, 7.2, 8.2], "range": [2.1, 1.7, 1.5], "range_without_RPBE": [0.9, 0.7, 0.6]}}, "from_the_gas": {"about": "Of an ideal gas that is trapped at every collision, and then either leaves or takes this step, on 15 sites a nm².", "collisions_per_site_and_s_at_10_Pa": [15000.0, 13000.0, 12000.0], "log10_chance_per_collision": {"rev-vdW-DF2": [0.0, 0.0, 0.0], "r²SCAN+rVV10": [0.0, 0.0, 0.0], "optB88-vdW": [0.0, 0.0, 0.0], "RPBE": [0.0, 0.0, 0.0], "range": [0.0, 0.0, 0.0], "range_without_RPBE": [0.0, 0.0, 0.0]}}}, "in_rev-vdW-DF2": {"apart": {"HCHO*": "C to 2 Sc; O to 1 Sc", "HCO*": "C to 2 Sc and 1 Si; O to 2 Sc", "H*": "H to 2 Sc"}, "along_the_path": {"before": {"eV_against_the_top_on_the_structures_mesh": -0.82, "parting_C1–H3_Å": 1.14, "bonded": "C to 2 Sc; O to 1 Sc"}, "top": {"eV_against_the_top_on_the_structures_mesh": 0.0, "parting_C1–H3_Å": 1.92, "bonded": "C to 2 Sc; H to 1 Sc; O to 1 Sc"}, "after": {"eV_against_the_top_on_the_structures_mesh": -0.21, "parting_C1–H3_Å": 2.9, "bonded": "C to 2 Sc; H to 2 Sc; O to 1 Sc"}}, "at_the_top": {"bonds_to_the_slab_Å": {"C1–Sc(s)": [2.17, 2.48], "H3–Sc(s)": [1.99], "O4–Sc(s)": [2.12]}, "own_bonds_Å": {"C1–H2": 1.16, "C1–O4": 1.27}, "bader_charge_e": -1.3, "bader_charges_e": {"C1": 0.36, "H2": -0.04, "H3": -0.44, "O4": -1.18}, "work_function_eV": {"clean": 2.93, "with_it": 3.4}, "d_band_centre_of_the_bonded_atoms_when_clean_eV": 1.38, "largest_move_of_a_slab_atom_Å": 0.25, "wavenumbers_cm-1": "674i 112 215 268 309 396 548 728 1126 1178 1345 2391", "structure_Å": "C1 0.00 0.00 1.60; H2 0.09 -0.95 2.25; H3 1.89 0.30 1.46; O4 -0.70 0.94 2.11; Sc(s) -1.51 1.37 0.20; Sc(s) 1.24 -1.06 0.17"}}, "notes": ["No barrier was sought between the gas and its adsorbed state."], "run_times": ["a search for a fragment's poses with the learned potential PET-MAD (68 atoms): 114 s on 16 vCPUs (AMD EPYC).", "a search for a step's saddles with the learned potential PET-MAD (68 atoms): 699 s on 16 vCPUs (Intel Xeon).", "rev-vdW-DF2 search for a saddle and its ends in our DFT code, with the learned potential PET-MAD choosing the steps, 2 runs (68 atoms): 524 to 646 s each on 16 vCPUs (AMD EPYC).", "rev-vdW-DF2 relaxation of a slab in our DFT code (64 atoms): 66 s on 16 vCPUs (Intel Xeon).", "rev-vdW-DF2 single point on a slab in our DFT code, with a search for lower electronic states, 3 runs (64 to 68 atoms): 26 to 287 s each on 16 vCPUs (AMD EPYC, Intel Xeon).", "r²SCAN+rVV10 single point on a slab in our DFT code, with a search for lower electronic states, 2 runs (64 to 68 atoms): 99 to 289 s each on 16 vCPUs (AMD EPYC, Intel Xeon).", "optB88-vdW single point on a slab in our DFT code, with a search for lower electronic states, 2 runs (64 to 68 atoms): 30 to 34 s each on 16 vCPUs (AMD EPYC).", "RPBE single point on a slab in our DFT code, with a search for lower electronic states, 2 runs (64 to 68 atoms): 31 to 48 s each on 16 vCPUs (AMD EPYC, Intel Xeon).", "searches for saddles and their ends with a learned potential, and not DFT (68 atoms): 12 s on one shared H100.", "rev-vdW-DF2 force constants of an adsorbate by finite differences in our DFT code (68 atoms): 261 s on 16 vCPUs (AMD EPYC)."]}